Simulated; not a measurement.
{"compound": "Fe(C10H12O)(CO)3", "formula": "C13H12FeO4", "g_per_mol": 288.1, "ligands_with_charges_guessed_from_their_bond_lengths": {"C10H12O": "CC(=O)C=CC1=CCCC=C1, bound by 4 C", "CO": "[C-]#[O+], bound by 1 C"}, "crystal": "The start is a measured structure (at 293 K, Chen and Li, 2007, doi:10.1021/om0606800; COD 4072479). As it's used here, it's in P2_1/c and is made of molecules, with 4 C13H12FeO4 in a primitive cell.", "method": "Plane-wave PAW DFT in VASP 6.6.1, at 520 eV, without spin–orbit coupling. rev-vdW-DF2 relaxed the crystal, with its cell and in its starting symmetry unless a mode at Γ proved clearly unstable, and the free molecule. r²SCAN-D4, r²SCAN+rVV10 and, in all but the dearest crystals, PBE0-D4 are single points on those structures. The compound is taken to stay this crystal and to evaporate whole: melting, other crystal forms, the loss of a ligand and decomposition weren't calculated, so a value doesn't show that it can be sublimed. Each molecule is in a cube that keeps it over 9 Å from its images, with a dipole correction. The crystal's k-mesh is 3×2×1 for its energies, in a primitive cell of 5.7×12.6×16.6 Å, and repeats over at least 10.5 Å for its relaxation. PBE0's exact exchange is cut off at 7 Å in both phases. No larger or smaller molecule was tried in the vapour. Every method shares rev-vdW-DF2's harmonic vibrations. The crystal has no thermal expansion or disorder, which overstates the entropy of sublimation and the pressure. The gas is ideal, with one conformer and any mirror image. Above its melting point the real pressure is the liquid's, which is lower. The vibrations come from finite differences, of 0.007 Å in the gas and 0.007 Å in the crystal, in a cell of 240 atoms at one k-point, with Phonopy and no dipole–dipole correction. Imaginary modes count as real, and none as under 8 cm⁻¹. By our own approximation, each group that can turn has a weak further spring, so that its entropy tends to a free rotor's and doesn't grow without limit.", "known_errors": ["In a check against measurements, rev-vdW-DF2 met our marks for enthalpies and temperatures, but missed our mark for changes between like compounds. They're mostly halides, carbonyls, cyclopentadienyls and β-diketonates, with no amide or alkoxide. Some vibrations, single points and gases' shapes were redone after its first scores.", "On 69 measured crystals the enthalpy's mean error was 13% in rev-vdW-DF2, 13% in r²SCAN-D4, 19% in r²SCAN+rVV10 and 11% in PBE0-D4, with biases of +8%, +3%, +17% and +3%. Part of that is the measurements', as two of one compound differ by 13% on average, in the 39 that have several. In rev-vdW-DF2 the change between 92 like pairs was off by 14 kJ/mol (81% of its mean size), with the right sign in 40 of the 53 changes of 10 kJ/mol or more.", "On 29, the kelvins at which a measured pressure is reached were off by 8%, 12%, 8% and 12%, in that order of methods, and the pressures by a mean 1.0, 1.6, 1.0 and 1.7 powers of ten. For the 16 metal-organics, hypothetical packings included, log10 of the calculated pressure over the measured one averaged +1.2, +1.9, +0.1 and +2.4, and 9 M(acac)3's entropies of sublimation were 12 to 20% too high, which r²SCAN+rVV10's high enthalpies offset.", "Hypothetical packings were off by 24% in 25 enthalpies and 15% in 6 temperatures, in rev-vdW-DF2. The worst temperature, ZrBr4's, was off by -44%.", "A second DFT program, our DFT code, repeated 44 early crystals' static energies on the same structures. It differed by a mean 1.5% in r²SCAN+rVV10, but was always lower in rev-vdW-DF2: by 4 to 7% for compounds with carbon, and by up to 18% for halides.", "In small crystals, 680 eV (six tested) or finer grids (five) moved the static energies by 0.6% at most. Another 3 Å on the least vacuum and the mesh's least repeat (eleven) moved them by up to 0.3%, or 2% in SbI3. A larger cell for the vibrations moved six crystals' entropies by up to 1.6%, and their lowest optical modes by up to 7%, but in 39 whose first cell had forces of over 0.04 eV/Å it moved the entropy by up to 6%, and in 17 of those a low mode by 10 to 58%. ", "For a random 30 early molecules of over 35 atoms, a longer search of the gas's shapes, from another seed, gained at most 0.6 kJ/mol (0.3% of the static energy). "], "spin": {"net_unpaired_electrons": "0", "about": "No other spin of the crystal's own molecule was calculated."}, "sublimation": [{"change": "Fe(C10H12O)(CO)3, crystal → Fe(C10H12O)(CO)3, gas", "static_energy_kJ_per_mol": {"rev-vdW-DF2": 117.5, "r²SCAN-D4": 110.3, "r²SCAN+rVV10": 126.9, "PBE0-D4": 102.8, "range": "24.1 kJ/mol, 21% of their mean size"}, "enthalpy_at_298_K_kJ_per_mol": {"rev-vdW-DF2": 111.9, "r²SCAN-D4": 104.7, "r²SCAN+rVV10": 121.4, "PBE0-D4": 97.2, "range": "24.2 kJ/mol, 22% of their mean size"}, "entropy_at_298_K_and_1_bar_J_per_mol_K": 234, "zero_point_change_kJ_per_mol": -4.5}], "vapour_pressure_over_the_crystal": {"°C": [25, 75, 125, 175], "log10_Pa": {"r²SCAN-D4": [-1.1, 1.5, 3.5, 5.0], "r²SCAN+rVV10": [-4.0, -1.0, 1.3, 3.0], "PBE0-D4": [0.2, 2.6, 4.4, 5.8]}, "K_at_which_it_is_133_Pa_(1_Torr)": {"rev-vdW-DF2": 388, "r²SCAN-D4": 363, "r²SCAN+rVV10": 421, "PBE0-D4": 336, "range": "85 K, 23% of their mean size"}}, "parts_of_the_first_static_energy_kJ_per_mol": {"parting_the_rigid_molecules_in_rev-vdW-DF2": 122.0, "their_relaxing_in_the_gas_in_rev-vdW-DF2": -4.5, "the_D4_term_of_r²SCAN-D4": 61.6, "the_D4_term_of_PBE0-D4": 103.9}, "in_rev-vdW-DF2": {"mean_bonds_Å": {"measured": {"Fe–C": 1.971}, "relaxed_crystal": {"Fe–C": 1.971}, "gas": {"Fe–C": 1.963}}, "crystal": {"density_g_per_cm3": 1.612, "short_contacts_between_molecules_Å": {"O···H": 2.29, "H···H": 2.23, "C···H": 2.82, "Fe···O": 4.03}, "lowest_optical_modes_at_Γ_cm-1": "25 32 38 41 41 43 45 49 50 50 54 56", "space_group": "P2_1/c", "hall_symbol": "-P 2ybc", "cell_Å_and_degrees": [12.564, 5.734, 16.622, 90.0, 97.636, 90.0], "fractional_sites": "Fe 0.2244 0.7587 0.0024; O 0.0557 0.4457 0.9274; O 0.0866 0.0896 0.0748; O 0.2651 0.4364 0.1402; O 0.4922 0.6770 0.1182; C 0.1227 0.5719 0.9563; C 0.1425 0.9615 0.0457; C 0.2521 0.5615 0.0847; C 0.2007 0.6312 0.7702; C 0.4480 0.8703 0.1073; C 0.2865 0.6251 0.8279; C 0.4629 0.0571 0.1713; C 0.1085 0.7947 0.7743; C 0.1392 0.0146 0.8248; C 0.3775 0.9232 0.0307; C 0.2246 0.9820 0.8966; C 0.3747 0.7594 0.9653; C 0.2979 0.7916 0.8954; H 0.1941 0.5050 0.7204; H 0.3505 0.4958 0.8273; H 0.3902 0.0627 0.2019; H 0.4710 0.2317 0.1452; H 0.5319 0.0175 0.2171; H 0.0727 0.8456 0.7126; H 0.0442 0.6986 0.7999; H 0.0672 0.0951 0.8439; H 0.1720 0.1454 0.7856; H 0.3632 0.1090 0.0183; H 0.2555 0.1462 0.9241; H 0.4271 0.6064 0.9703"}, "gas": {"Fe(C10H12O)(CO)3": {"search": "The learned potential OrbMol-v2 relaxed 32 shaken starts, with any groups turned, and no other isomer tried. DFT relaxed the shape that it has in the crystal's start, and the potential's lowest. The first ended lower, by 0.4 kJ/mol.", "ligand_atoms_at_bonding_distance": "Fe has 7 C", "dipole_D": 4.81, "symmetry_within_0.3_Å": {"symmetry_number": 1, "is_chiral": true}, "lowest_modes_cm-1": "33 56 73 74 84 91 96 99 112 117 158 176", "structure_Å": "Fe 0.277 -0.293 0.144; O 3.100 0.486 0.167; O 0.483 -3.018 -0.910; O 0.650 -0.690 3.035; O -2.463 -0.287 2.531; C 1.973 0.201 0.120; C 0.424 -1.941 -0.476; C 0.456 -0.518 1.905; C 1.131 2.989 -1.739; C -2.497 -0.885 1.454; C 0.133 2.729 -0.877; C -3.215 -2.206 1.297; C 1.717 1.927 -2.621; C 0.724 0.801 -2.949; C -1.839 -0.343 0.237; C -0.200 0.421 -1.817; C -1.327 0.995 0.257; C -0.501 1.410 -0.822; H 1.588 3.982 -1.755; H -0.230 3.494 -0.185; H -2.557 -2.951 0.821; H -4.087 -2.080 0.633; H -3.553 -2.570 2.274; H 2.097 2.371 -3.556; H 2.609 1.514 -2.115; H 1.261 -0.082 -3.330; H 0.073 1.137 -3.781; H -2.174 -0.786 -0.705; H -1.010 -0.242 -2.133; H -1.497 1.633 1.127"}}}, "run_times": ["r²SCAN single point on a molecule, to choose its spin, in VASP (30 atoms): 86 s on 16 vCPUs (AMD EPYC).", "rev-vdW-DF2 relaxation of a crystal and its cell in VASP (120 atoms): 2,013 s on 16 vCPUs (AMD EPYC).", "rev-vdW-DF2 force constants of a crystal by finite differences in VASP, 8 runs (240 atoms): 4,150 to 8,136 s each on 32 vCPUs (AMD EPYC, Intel Xeon).", "phonons and free energies from the force constants, in Phonopy (120 atoms): 3 s on 4 vCPUs (Intel Xeon).", "single points on a crystal, up to r²SCAN+rVV10, in VASP (120 atoms): 886 s on 16 vCPUs (Intel Xeon).", "single points on a crystal, up to PBE0, in VASP (120 atoms): 4,520 s on 32 vCPUs (Intel Xeon).", "rev-vdW-DF2 single point on a molecule in its crystal's shape, in VASP (30 atoms): 168 s on 16 vCPUs (Intel Xeon).", "a search of a molecule's shapes, with the learned potential OrbMol-v2 (30 atoms): 68 s on 8 vCPUs (Intel Xeon).", "rev-vdW-DF2 relaxation of a molecule in VASP, 2 runs (30 atoms): 1,302 to 1,336 s each on 16 vCPUs (AMD EPYC, Intel Xeon).", "rev-vdW-DF2 force constants of a molecule by finite differences in VASP, 4 runs (30 atoms): 1,280 to 1,785 s each on 16 vCPUs (AMD EPYC, Intel Xeon).", "single points on a molecule, up to r²SCAN+rVV10, in VASP (30 atoms): 273 s on 16 vCPUs (Intel Xeon).", "single points on a molecule, up to PBE0, in VASP (30 atoms): 269 s on 16 vCPUs (Intel Xeon)."]}